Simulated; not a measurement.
{"formula": "Ag2NiCr3Se8", "space_group": "R-3m", "property": "Bader charges", "method": {"name": "r²SCAN, with Bader's analysis of the density", "program": "our DFT code", "known_error": "In our tests on over 100 crystals, our DFT code's and VASP's mean charges of an element differed by 0.01 e in the median, and by about 0.3 e at most, in perchlorates, where our DFT code's match a calculation with all the electrons."}, "notes": ["Sites are numbered by element in the order of the structure's list, and are given only where an element's atoms differ by 0.05 e or more.", "A Bader charge is not an oxidation state: in a salt it's usually smaller, and in an alloy it also counts how the atoms share the space.", "Our own script averages the atoms' charges, and gives any maximum of the density on a bond between two like atoms of a non-metal or metalloid to those atoms.", "Electrons between the atoms, as in an electride, count as an atom's unless the density has a maximum there.", "The remaining notes are on the crystal's structure and ground state.", "Without a U, r²SCAN can turn an insulating sulfide or selenide with moments into a metal, as r²SCAN did GaV₄S₈ in our tests, though most such metals had no gap in HSE06 either.", "r²SCAN can give a metal moments that are too large, or that the real one lacks, and can choose the wrong order."], "caution": "The crystal's structure or ground state is in some doubt; see the notes after the results.", "structure": {"cell": {"a": 7.458, "c": 18.546}, "sites": [["Ag", "6c", 0, 0, 0.3737], ["Ni", "3a", 0, 0, 0], ["Cr", "9d", 0.5, 0, 0.5], ["Se", "6c", 0, 0, 0.2365], ["Se", "18h", 0.1456, 0.8544, 0.0853]], "relaxed_in": "r²SCAN", "starting_structure": "a calculated one, made by putting other elements into a structure from the Materials Project or the Crystallography Open Database and relaxing it with the learned potential PET-OMat"}, "values": {"mean_charges_e": {"Ag": 0.36, "Ni": 0.59, "Cr": 1.24, "Se": -0.63}, "charges_of_unlike_sites_e": {"Se1": -0.75, "Se2": -0.59}, "mean_basin_volumes_Å3": {"Ag": 22.4, "Ni": 11.1, "Cr": 10.8, "Se": 26.2}}, "ground_state": {"method": "r²SCAN", "program": "our DFT code", "energy_above_hull_meV_per_atom": 15, "magnetic_order": "ferromagnetic", "kind_of_order_is_decided_in_this_method": false}, "notes_on_the_results": {"notes": ["The remaining notes are on the crystal's structure and ground state.", "The magnetic order is undecided, since the lowest states are too close to rank with confidence."]}, "run_times": {"this_property": ["Our DFT code, r²SCAN single point with Bader charges (14 atoms, 400 k-points, spin-polarised): 57 s on 16 vCPUs (AMD EPYC)."]}}